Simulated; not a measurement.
{"formula": "Ba3V2O8", "space_group": "R-3m", "property": "relaxed structure and ground state", "method": {"name": "HSEsol", "program": "dft", "in_general": "The crystal is relaxed with density functional theory in a plane-wave PAW code, using HSEsol, a hybrid of PBEsol with a quarter of exact exchange at short range, with spin. DFT starts from a learned potential's guess (PET-MAD or PET-OMat) where that lies near the starting structure, and from the starting structure too where the guess goes far. A few collinear magnetic orders are tried wherever a moment survives, and the relaxation keeps the starting symmetry unless such an order lowers it. All this is at 0 K, for perfectly ordered crystals, without zero-point energy, spin–orbit coupling, a Hubbard U or long-range dispersion forces. Here r²SCAN relaxes each crystal first and searches its magnetic orders. HSEsol then relaxes it again on a coarser k-mesh, and its energy is corrected to the usual mesh by the change that r²SCAN shows between the two. In HSE06, where we tested it, that leaves an error of about 2 meV per atom in an insulator, and up to 20 in a metal. Where both functionals give a crystal no moments and a gap of over 0.15 eV, and r²SCAN shows that the coarser mesh displaces its structure, that is corrected in the same way.", "caveats": ["HSEsol keeps HSE06's screening length, which HSE06's authors chose partly by its agreement with 13 solids' measured band gaps, and this crystal may have been among them."]}, "structure": {"cell": {"a": 5.722, "c": 21.072}, "sites": [["Ba", "3a", 0, 0, 0], ["Ba", "6c", 0, 0, 0.2048], ["V", "6c", 0, 0, 0.4071], ["O", "6c", 0, 0, 0.3276], ["O", "18h", 0.1611, 0.8389, 0.5657]], "relaxed_in": "HSEsol", "starting_structure": "a measured one from the Crystallography Open Database", "before_relaxation": {"space_group": "R-3m", "cell": {"a": 5.773, "c": 21.339}, "sites": [["Ba", "3a", 0, 0, 0], ["Ba", "6c", 0, 0, 0.2051], ["V", "6c", 0, 0, 0.4073], ["O", "6c", 0, 0, 0.3282], ["O", "18h", 0.1616, 0.8384, 0.5655]]}}, "values": {"volume_Å3_per_atom": 15.32, "density_g_per_cm3": 5.35, "formation_energy_eV_per_atom": -3.044, "band_gap_eV": 5.52, "least_direct_gap_eV": 5.68, "magnetic_order": "none"}, "measured": ["Measured at an unlisted temperature: a = 5.773 Å and c = 21.339 Å (Solid State Sciences 10, 370, 2008; COD 9017819). The relaxed volume is 3.0% smaller. In the measured cell, the relaxed fractional coordinates put every atom within 0.02 Å of its measured place."], "notes_on_the_results": {"notes": ["Relaxed Ba₃V₂O₈: space group R-3m, 13 atoms in the primitive cell, 15.32 Å³ per atom, 5.35 g/cm³", "Neighbours: Ba1 has 12 O (6 at 2.73 and 6 at 3.31 Å). Ba2 has 10 O (1 at 2.59, 3 at 2.78 and 6 at 2.92 Å). V has 4 O (1 at 1.68 and 3 at 1.70 Å) [VO₄ tetrahedron]. O1 has 1 V at 1.68 Å and 4 Ba (1 at 2.59 and 3 at 3.31 Å). O2 has 1 V at 1.70 Å and 4 Ba (1 at 2.73, 1 at 2.78 and 2 at 2.92 Å). The shortest Ba–V distance is 3.50 Å, Ba–Ba 3.67 Å and V–V 3.91 Å.", "Formation energy: −3.044 eV per atom, from bcc Ba (space group Im-3m), bcc V (space group Im-3m, ferromagnetic in the lowest state that our search found in HSEsol, unlike the real metal) and O₂ molecules.", "Magnetism: no moments.", "r²SCAN had relaxed the crystal to 15.89 Å³ per atom.", "Band gap (HSEsol): 5.52 eV, indirect, from the zone-boundary point k = (0, 0, 1.5) to the zone-boundary point k = (0.5, 0, 0.5). The least direct gap is 5.68 eV, at the zone-boundary point k = (0.5, 0, 0.5). On this structure r²SCAN's gap is 4.37 eV, and its least direct gap is 4.52 eV. Here k is in the reciprocal axes of the conventional cell."]}, "run_times": {"this_calculation": ["r²SCAN single point, 4 runs (13 atoms): from 4 s (196 k-points) to 10 s (50 k-points, spin-polarised) on 4 vCPUs, summing to 26 s.", "r²SCAN relaxation (13 atoms, 50 k-points, 6 steps): 17 s on 4 vCPUs (Intel Xeon Platinum 8375C).", "HSEsol relaxation (13 atoms, 16 k-points, 8 steps): 88 s on 16 vCPUs (AMD EPYC).", "r²SCAN single point with band energies, 3 runs (13 atoms, 4×4×4 k-mesh): from 8 s (bands at 38 k-points) to 10 s (bands at 49 k-points) on 4 vCPUs (AMD EPYC), summing to 26 s.", "HSEsol single point with band energies (13 atoms, 36 k-points, bands at 3 k-points): 21 s on 16 vCPUs (AMD EPYC).", "Together these used 34 vCPU-minutes."]}}